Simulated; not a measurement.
{"formula": "Nb3VMn4", "space_group": "P4/mmm", "property": "electric field gradients and quadrupole couplings", "method": {"name": "r²SCAN", "program": "dft", "known_error": "In our tests on 74 crystals, none a known magnet or with a U, 83 quadrupole couplings lay typically 10% from the measured ones, but small ones can be far off, and in four salts with nearly degenerate d orbitals Fe's Mössbauer splittings were mostly 1.6 to 3 times too large."}, "notes": ["The gradients are for atoms at rest. Vzz is the tensor's principal value of largest size. A coupling is the size of eQVzz/h, for the isotope's tabulated quadrupole moment Q (Stone, IAEA, INDC(NDS)-0833, 2021). A site's number counts its element's sites in the structure's order.", "The gradients are those of the magnetic state, whose order, uneven filling of the orbitals or slight distortion can give a site a gradient or an asymmetry that the structure's symmetry forbids. Where it makes a site's atoms differ, the largest is given. An NQR line leaves out the hyperfine field of that order, which would split it.", "The remaining notes are on the crystal's structure and ground state.", "r²SCAN can give a metal moments that are too large, or that the real one lacks, and can choose the wrong order."], "caution": "Some of these results are doubtful; see the notes after them.", "structure": {"cell": {"a": 3.034, "c": 12.528}, "sites": [["Nb", "1a", 0, 0, 0], ["Nb", "2g", 0, 0, 0.2442], ["V", "1b", 0, 0, 0.5], ["Mn", "2h", 0.5, 0.5, 0.1227], ["Mn", "2h", 0.5, 0.5, 0.3829]], "relaxed_in": "r²SCAN", "starting_structure": "a calculated one from the Alexandria database"}, "values": {"sites": {"Nb1": {"Vzz_1e21_V_per_m2": -1.38, "asymmetry": 0.0, "Vzz_axis": "along c", "isotope": "93Nb", "quadrupole_coupling_size_MHz": 10.7, "highest_NQR_line_MHz": 1.79}, "Nb2": {"Vzz_1e21_V_per_m2": 0.01}, "V": {"Vzz_1e21_V_per_m2": 0.22, "asymmetry": 0.0, "isotope": "51V", "quadrupole_coupling_size_MHz": 0.278, "highest_NQR_line_MHz": 0.06}, "Mn1": {"Vzz_1e21_V_per_m2": 0.21, "asymmetry": 0.0, "isotope": "55Mn", "quadrupole_coupling_size_MHz": 1.7, "highest_NQR_line_MHz": 0.509}, "Mn2": {"Vzz_1e21_V_per_m2": -0.95, "asymmetry": 0.0, "isotope": "55Mn", "quadrupole_coupling_size_MHz": 7.55, "highest_NQR_line_MHz": 2.27}}}, "ground_state": {"method": "r²SCAN", "program": "dft", "energy_above_hull_meV_per_atom": 76, "magnetic_order": "ferrimagnetic"}, "notes_on_the_results": {"notes": ["At Nb2, a coarser mesh of k-points changes the gradient by 147%.", "By Löwdin's projections, Nb1's d orbitals hold 4.37 electrons, and dxy + dx²−y² − (dxz + dyz)/2 − dz² is −0.01, with z along the axis of Vzz; Nb2's d orbitals hold 4.43 electrons, and dxy + dx²−y² − (dxz + dyz)/2 − dz² is −0.02, with z along the axis of Vzz. These counts move charge from anions to cations, so they compare only between sites with like neighbours, and to about 0.03 electron. A positive imbalance makes Vzz more positive, but uneven p orbitals, which aren't counted, often outweigh it.", "At V, Mn1 and Mn2, a coarser mesh of k-points may change the gradient by up to a quarter, or by 0.04 × 10²¹ V/m² where it is small.", "At Nb2 the asymmetry comes out as 0.00, with Vzz along c, and 93Nb's coupling and highest NQR line as 0.106 and 0.018 MHz. Only Vzz is given as a value, and it shows only that the gradient is near zero, since in a metal so small a one may be mostly the k-mesh's noise."]}, "run_times": {"this_property": ["r²SCAN single point with electric field gradients, 2 runs (8 atoms, spin-polarised): 47 s (1,734 k-points) and 87 s (3,528 k-points) on 16 vCPUs (AMD EPYC).", "r²SCAN single point (8 atoms, 768 k-points, spin-polarised): 85 s on 4 vCPUs (AMD EPYC).", "Together these used 41 vCPU-minutes."]}}